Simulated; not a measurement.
{"layers_of": "C6H6", "formula": "C6H6", "series": "Only the coverage changes.", "abbreviations": {"C6H6": "benzene, C6H6"}, "face": "Mo(111)", "about": "Part of a network of reactions for the thermal atomic layer deposition of Mo on itself. The slab was cut from the crystal at rev-vdW-DF2's lattice (a = 3.149 Å), and is 9.7 Å thick, with its lowest 50% of atoms held. In rev-vdW-DF2 its surface energy is 8% above that of the lowest face that was tried, (110). In rev-vdW-DF2's tests of this slab with Cl, CO and an adatom, a finer k-mesh than the energies' moved an energy of adsorption by up to 0.03 eV (1.5%), a wider cell (where the site was the same) by 0.010 eV (0.6%), and more held layers by 0.06 eV (3.7%), where the percentages are of those energies' mean size.", "method": "Plane-wave PAW DFT in our DFT code. rev-vdW-DF2 made the structures and vibrations, from starts that learned potentials proposed, and r²SCAN+rVV10, optB88-vdW and RPBE are single points on those structures. optB88-vdW is close kin to rev-vdW-DF2, so their agreement shows little. RPBE has no dispersion, so it binds large fragments too weakly, to the slab and to each other. A star marks what is adsorbed. Energies are electronic, with no zero-point energy unless they say so. PET-MAD ran with D3 dispersion. The slab is Mo84, with its lowest 42 atoms held, in a cell of 1.20 nm² by 27.5 Å, with a dipole correction. Its k-mesh is 2×2 shifted for structures and 3×3 shifted for energies, which are extrapolated from a Gaussian smearing of 0.2 eV. Each energy had a search for lower electronic states. rev-vdW-DF2's also tested for a magnet, and the other methods have spin only where it found one. Each layer is the lowest that was found with every copy whole and touching the slab, and with no atom of the slab over about 1.8 Å from its site. It has to repeat with the cell, so an order that doesn't fit is missed. Copies may not come within bonding distance, of about 1.25 single bonds, except by metal, Si or B atoms, or as bare P. Nothing here tests a layer against breaking up, or against a compound of the film. The cell holds only a few copies, and some counts can't pack evenly in it. So where the binding jumps, and by how much, depends on the cell as well as on the ligand. ", "known_errors": ["Against 9 binding energies of H, O and small molecules on Ru, Rh and Ir, derived from measurements, the mean absolute error was 0.33 eV (29% of the mean size) in rev-vdW-DF2, 0.49 (43%) in r²SCAN+rVV10, 0.33 (29%) in optB88-vdW and 0.29 (25%) in RPBE. In rev-vdW-DF2, all of them were too strong. RPBE's error is mostly that of NH₃ and two alkanes, which it binds too weakly or not at all. In rev-vdW-DF2, 7 differences between them of over 0.2 eV (0.61 on average) were 25% off, and 100% had the right sign. So rev-vdW-DF2 missed our pass mark (0.2 eV and 25%, with differences under 50% off and 85% right in sign). Trends between faces are barely tested. No measured case had a halogen, a precursor or a large ligand, or was on Mo or a compound.", "Against the 7 densest layers seen in vacuum on Ru and Rh, the mean absolute error was 0.10 of a layer (17% of the mean size) in rev-vdW-DF2, 0.14 (23%) in r²SCAN+rVV10, 0.10 (17%) in optB88-vdW and 0.08 (14%) in RPBE. Ours end where one more molecule binds by under 30 kT, partly at assumed temperatures, and Cl's and Br's were 56% and 31% too dense in rev-vdW-DF2, though slow sticking may limit the measured ones. Against 2 measured falls of binding with coverage on Ru, the mean absolute error was 0.18 eV (41% of the mean size) in rev-vdW-DF2, 0.15 (34%) in r²SCAN+rVV10, 0.18 (40%) in optB88-vdW and 0.07 (16%) in RPBE. So rev-vdW-DF2 met our pass mark (20% in the layers, and 0.2 eV and 50% in the falls). No measured case was of a large ligand, or on Mo or a compound.", "For 42 random fragments and faces, a search twice as long from another seed differed by 0.010 eV a copy on average over 216 counts (4% of their mean change with coverage), and 0.24 at worst, where no atom of the slab had moved by over 0.8 Å. Where one had, it was 0.037 eV a copy on average over 69 counts (11% of their mean change with coverage), and 0.23 at worst.", "In 54 random cases with no spin in the narrower cells, VASP's r²SCAN+rVV10 gave the changes in a copy's mean energy with coverage within 0.011 eV of this program's on average (2.4% of their mean size), and 0.05 eV at worst."], "search": "At each count the learned potential PET-MAD began 64 to 96 relaxations, of ordered and random arrangements and of changes to the lowest. Another learned potential also ranked the lowest, with short anneals. DFT relaxed up to 5 of each count, and a lower one may exist.", "reaction": "C6H6(g) → C6H6*", "how_to_read": "A further copy's energy is the mean for those added since the row before. Structures have z from the clean slab's highest atom, and leave out H. Distances between copies leave out H.", "clean_face_in_rev-vdW-DF2": {"sides_Å": [[11.78, 0.0], [-5.89, 10.2]], "repeats_of_its_smallest_cell": 7, "work_function_eV": 4.27, "highest_atoms_Å": "Mo 2.52 6.31 -1.44; Mo 5.88 3.40 -1.44; Mo 9.25 0.48 -1.44; Mo -1.69 4.86 -1.44; Mo 1.68 1.94 -1.44; Mo -0.85 9.23 -1.44; Mo 6.72 7.77 -1.44; Mo -0.01 6.80 -0.72; Mo 3.36 3.88 -0.72; Mo 6.73 0.97 -0.72; Mo 7.57 5.34 -0.72; Mo -0.85 2.43 -0.72; Mo -3.37 9.71 -0.72; Mo 4.20 8.26 -0.72; Mo 1.67 8.74 0.00; Mo 5.04 5.83 0.00; Mo 8.41 2.91 0.00; Mo -2.53 7.28 0.00; Mo 0.83 4.37 0.00; Mo 4.20 1.45 0.00; Mo -0.01 0.00 0.00"}, "layers": [{"copies": 1, "per_nm²": 0.8, "each_further_copy_eV": {"rev-vdW-DF2": -1.95, "r²SCAN+rVV10": -2.27, "optB88-vdW": -1.79, "RPBE": -0.43, "range": "1.84 eV, 114% of their mean size (0.48 eV without RPBE)", "signs": "agree"}, "in_rev-vdW-DF2": {"copies_by_their_bonds": {"C to 1 Mo (×6)": 1}, "bonds_to_the_slab_Å": {"C–Mo": "2.32 to 2.33"}, "mean_bader_charge_e": -1.13, "work_function_eV": 3.84, "largest_move_of_a_slab_atom_Å": 0.13, "structure_Å": "C -2.79 5.81 1.79; C -1.43 6.29 1.79; C -0.31 5.34 1.79; C -0.58 3.91 1.79; C -1.96 3.43 1.79; C -3.06 4.37 1.79"}}, {"copies": 2, "per_nm²": 1.7, "each_further_copy_eV": {"rev-vdW-DF2": -1.76, "r²SCAN+rVV10": -1.99, "optB88-vdW": -1.7, "RPBE": -0.28, "range": "1.71 eV, 119% of their mean size (0.29 eV without RPBE)", "signs": "agree"}, "mean_of_all_copies_eV": {"rev-vdW-DF2": -1.86, "r²SCAN+rVV10": -2.13, "optB88-vdW": -1.75, "RPBE": -0.36}, "in_rev-vdW-DF2": {"copies_by_their_bonds": {"C to 1 Mo (×6)": 2}, "bonds_to_the_slab_Å": {"C–Mo": "2.31 to 2.37"}, "to_the_nearest_other_copy_Å": "4.22", "mean_bader_charge_e": -0.85, "work_function_eV": 3.57, "largest_move_of_a_slab_atom_Å": 0.3, "structure_Å": "C -2.80 5.81 1.79; C -1.43 6.30 1.79; C -0.31 5.35 1.78; C -0.57 3.92 1.79; C -1.95 3.42 1.79; C -3.06 4.36 1.79; C 4.85 2.71 2.20; C 5.62 1.52 2.20; C 4.96 0.26 2.20; C 3.55 0.20 2.20; C 2.79 1.39 2.20; C 3.44 2.65 2.20"}}, {"copies": 3, "per_nm²": 2.5, "each_further_copy_eV": {"rev-vdW-DF2": -1.48, "r²SCAN+rVV10": -1.72, "optB88-vdW": -1.4, "RPBE": 0.32, "range": "2.04 eV, 166% of their mean size (0.32 eV without RPBE)", "signs": "differ, but only by RPBE's"}, "mean_of_all_copies_eV": {"rev-vdW-DF2": -1.73, "r²SCAN+rVV10": -2.0, "optB88-vdW": -1.63, "RPBE": -0.13}, "in_rev-vdW-DF2": {"copies_by_their_bonds": {"C to 1 Mo (×6)": 2, "C to 1 Mo (×3); C to 2 Mo (×2); H to 1 Mo": 1}, "bonds_to_the_slab_Å": {"C–Mo": "2.27 to 2.56", "H–Mo": "2.13"}, "to_the_nearest_other_copy_Å": "3.67 to 3.78", "mean_bader_charge_e": -0.91, "work_function_eV": 3.45, "largest_move_of_a_slab_atom_Å": 0.3, "structure_Å": "C -0.16 8.39 1.88; C 1.16 8.51 2.36; C 2.04 7.37 2.31; C 1.47 6.09 2.14; C 0.13 5.91 1.72; C -0.75 7.09 1.53; C 5.62 1.96 1.77; C 4.54 2.93 1.78; C 4.84 4.36 1.80; C 6.22 4.82 1.78; C 7.31 3.85 1.78; C 7.02 2.42 1.77; C -0.79 1.15 2.22; C 0.62 1.33 2.18; C 1.48 0.21 2.16; C 0.94 -1.11 2.18; C -0.46 -1.29 2.21; C -1.33 -0.16 2.23"}}, {"copies": 4, "per_nm²": 3.3, "each_further_copy_eV": {"rev-vdW-DF2": -0.59, "r²SCAN+rVV10": -0.8, "optB88-vdW": -0.3, "RPBE": 2.25, "range": "3.05 eV, 310% of their mean size (0.50 eV without RPBE)", "signs": "differ, but only by RPBE's"}, "mean_of_all_copies_eV": {"rev-vdW-DF2": -1.45, "r²SCAN+rVV10": -1.7, "optB88-vdW": -1.3, "RPBE": 0.46}, "in_rev-vdW-DF2": {"copies_by_their_bonds": {"C to 1 Mo (×4); C to 2 Mo (×2)": 3, "C to 1 Mo (×6)": 1}, "bonds_to_the_slab_Å": {"C–Mo": "2.26 to 2.59"}, "to_the_nearest_other_copy_Å": "3.24", "mean_bader_charge_e": -1.07, "work_function_eV": 3.56, "largest_move_of_a_slab_atom_Å": 0.21, "structure_Å": "C 0.56 2.89 1.76; C 0.30 1.45 1.75; C 1.40 0.50 1.76; C 2.78 1.00 1.76; C 3.05 2.43 1.76; C 1.93 3.38 1.75; C 8.83 2.34 2.37; C 8.59 1.07 1.81; C 7.26 0.51 1.59; C 6.15 1.51 1.55; C 6.53 2.90 1.84; C 7.76 3.28 2.38; C 3.53 8.02 1.58; C 4.95 8.48 1.56; C 5.96 7.46 1.86; C 5.67 6.20 2.39; C 4.32 5.74 2.36; C 3.35 6.57 1.78; C -1.58 5.67 1.85; C -2.53 6.55 2.38; C -2.25 7.95 2.36; C -1.04 8.37 1.80; C 0.12 7.50 1.59; C -0.19 6.04 1.56"}}], "denser_layers": "With 5 copies PET-MAD's relaxations left no such layer: two copies came within bonding distance (17 starts); a copy rose out of contact with the slab (14 starts); a copy broke up (1 start). DFT didn't try that count. So the last row is where the search ended, and a real layer may saturate before or after it.", "whether_the_methods_agree_on_further_copies": {"margin_eV": 0.05, "on_each_member's_sign": {"agree": 2, "disagree": 2}, "on_each_pair's_order": {"agree": 6, "disagree": 0}}, "run_times": ["a search for a fragment's layers with the learned potential PET-MAD (168 atoms): 1,826 s on 16 vCPUs (AMD EPYC).", "anneals by molecular dynamics, and relaxations with a learned potential, and not DFT, 4 runs (96 to 132 atoms): 95 to 142 s each on one shared H100.", "relaxations with a learned potential, and not DFT, 4 runs (96 to 132 atoms): 2 s each on one shared H100.", "rev-vdW-DF2 relaxation of a slab in our DFT code, 17 runs (84 to 132 atoms): 71 to 1,874 s each on 16 vCPUs (AMD EPYC, Intel Xeon).", "rev-vdW-DF2 single point on a slab in our DFT code, with a search for lower electronic states, 6 runs (84 to 132 atoms): 73 to 793 s each on 16 vCPUs (AMD EPYC, Intel Xeon).", "r²SCAN+rVV10 single point on a slab in our DFT code, with a search for lower electronic states, 5 runs (84 to 132 atoms): 220 to 517 s each on 16 vCPUs (AMD EPYC, Intel Xeon).", "optB88-vdW single point on a slab in our DFT code, with a search for lower electronic states, 5 runs (84 to 132 atoms): 70 to 425 s each on 16 vCPUs (AMD EPYC, Intel Xeon).", "RPBE single point on a slab in our DFT code, with a search for lower electronic states, 5 runs (84 to 132 atoms): 72 to 220 s each on 16 vCPUs (AMD EPYC, Intel Xeon)."]}